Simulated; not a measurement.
{"material": "β-Ga₂O₃/β-AlGaO₃ on β-Al₁.₂₅In₀.₂₅Ga₀.₅O₃(001)", "family": "junctions of β-Ga₂O₃'s alloys", "design": {"substrate": "beta-Al1.25In0.25Ga0.5O3", "face": "001", "first": "beta-Ga2O3", "second": "beta-AlGaO3"}, "junction": "β-Ga₂O₃/β-AlGaO₃ on β-Al₁.₂₅In₀.₂₅Ga₀.₅O₃(001)", "structure": "β-gallia", "substrate": "β-Al₁.₂₅In₀.₂₅Ga₀.₅O₃", "face": "(001)", "method": {"program": "dft", "version": "0.2.0 for most permittivities and relaxations of superlattices", "settings": "PAW at 520 eV. Each layer is relaxed in r²SCAN as a strained bulk crystal. Its band edges are those of a dielectric-dependent hybrid, which is PBE0 with its share of exact exchange set once to the inverse of the layer's electronic permittivity in r²SCAN. r²SCAN adds the shifts from a finer k-mesh and from spin–orbit coupling. The potentials at the atoms of an r²SCAN superlattice line up the two layers, whose middles are held while the interfaces relax, and the barriers are the mean of its two interfaces'."}, "check_against_measurements": {"summary": "The barrier for electrons was compared with 10 measured junctions of β-(Al,Ga)₂O₃ on β-Ga₂O₃ (Bhuiyan et al., 2020, 2021 and 2023; Wakabayashi et al., 2018), each a valence offset from photoemission plus measured gaps, with up to 52% Al, which was rounded to eighths. Its mean error was 0.07 eV in a value and 0.12 eV in a change between two junctions, but nine of the ten come from one laboratory and are uncertain by 0.15 to 0.2 eV, and four are on (100), which isn't offered here since its calculated value depends by up to 0.2 eV on where the alloy's cell is cut. The barrier for holes, on which the type of alignment rests, failed its check, and the face's effect, alloys with In or more Al, other substrates and the gaps are unchecked.", "properties": {"barrier for electrons": {"bar": "met", "least_change_taken_as_resolved": "0.2 eV"}}, "failed": {"barrier for holes": "an error in a change of 0.133 eV, against a bar of 0.06 and 0.125 for predicting no change"}}, "warnings": "An alloy is one small ordered cell, the interfaces are undoped, and the atoms don't vibrate. Whether a layer could be grown, or would relax its strain, separate or take another structure, is untested.", "definitions": "The barrier for electrons is the second layer's conduction edge less the first's, and that for holes is the first's valence edge less the second's. Of the four methods, the last is the result, and the only one that the check against measurements speaks of. The substrate only sets the lattice in the plane. Strain is positive under tension, against a lattice that in an alloy is interpolated linearly between calculated ones.", "barriers_from_the_first_layer_into_the_second_eV": {"r²SCAN": {"electrons": 0.857, "holes": -0.149}, "HSE06": {"electrons": 0.814, "holes": -0.126}, "dielectric-dependent hybrid": {"electrons": 0.943, "holes": 0.096}, "that hybrid with spin–orbit coupling": {"electrons": 0.942, "holes": 0.095}}, "calculated_alignment": "between straddling and staggered, as one barrier is under 0.1 eV", "layers": [{"material": "β-Ga₂O₃", "is_an_ordered_model_of_an_alloy": false, "strains_along_the_cell_vectors_in_the_plane_percent": [-0.79, -1.12], "principal_strains_in_the_plane_percent": [-1.12, -0.79], "strain_along_the_growth_percent": 0.6, "mean_bonds_A": {"Ga–O": 1.989, "Ga–O in tetrahedra": 1.839}, "electronic_permittivity_r2scan": 3.76, "share_of_exact_exchange": 0.266, "orbitals_of_the_edges_r2scan": {"valence": {"O 2p": 0.986, "Ga 3d": 0.007}, "conduction": {"O 2s": 0.321, "O 2p": 0.009, "Ga 4s": 0.654, "Ga 4p": 0.015}}, "gap_eV": {"r²SCAN": 3.118, "HSE06": 4.266, "dielectric-dependent hybrid": 5.149, "that hybrid with spin–orbit coupling": 5.149}, "structure_before_relaxing_A": {"symbols": ["O", "O", "O", "O", "O", "O", "O", "O", "O", "O", "O", "O", "Ga", "Ga", "Ga", "Ga", "Ga", "Ga", "Ga", "Ga"], "cell": [[12.157, 0.0, 0.0], [0.0, 3.005, 0.0], [-1.394635, 0.0, 5.67366]], "positions": [[1.852495, 0.0, 0.624103], [7.930995, 1.5025, 0.624103], [5.671451, 0.0, 1.458131], [11.749951, 1.5025, 1.458131], [9.444384, 0.0, 2.47939], [3.365884, 1.5025, 2.47939], [1.317982, 0.0, 3.194271], [7.396482, 1.5025, 3.194271], [5.090914, 0.0, 4.21553], [-0.987586, 1.5025, 4.21553], [8.90987, 0.0, 5.049558], [2.83137, 1.5025, 5.049558], [7.585705, 0.0, 1.781529], [1.507205, 1.5025, 1.781529], [3.176661, 0.0, 3.892131], [9.255161, 1.5025, 3.892131], [10.77697, 0.0, 1.1631], [4.69847, 1.5025, 1.1631], [-0.014605, 0.0, 4.51056], [6.063895, 1.5025, 4.51056]]}, "structure_after_relaxing_A": {"symbols": ["O", "O", "O", "O", "O", "O", "O", "O", "O", "O", "O", "O", "Ga", "Ga", "Ga", "Ga", "Ga", "Ga", "Ga", "Ga"], "cell": [[12.157, 0.0, 0.0], [0.0, 3.005, 0.0], [-1.382089, 0.0, 5.6748]], "positions": [[1.870684, 0.0, 0.62527], [7.949184, 1.5025, 0.62527], [5.67471, 0.0, 1.44289], [11.75321, 1.5025, 1.44289], [9.452411, 0.0, 2.484263], [3.373911, 1.5025, 2.484263], [1.3225, 0.0, 3.190537], [7.401, 1.5025, 3.190537], [5.1002, 0.0, 4.23191], [-0.9783, 1.5025, 4.23191], [8.904226, 0.0, 5.049531], [2.825726, 1.5025, 5.049531], [7.569621, 0.0, 1.791017], [1.491121, 1.5025, 1.791017], [3.205289, 0.0, 3.883783], [9.283789, 1.5025, 3.883783], [10.75025, 0.0, 1.147855], [4.67175, 1.5025, 1.147855], [0.02466, 0.0, 4.526946], [6.10316, 1.5025, 4.526946]]}}, {"material": "β-AlGaO₃", "is_an_ordered_model_of_an_alloy": true, "strains_along_the_cell_vectors_in_the_plane_percent": [1.05, 1.04], "principal_strains_in_the_plane_percent": [1.04, 1.05], "strain_along_the_growth_percent": -0.75, "mean_bonds_A": {"Al–O": 1.942, "Ga–O in tetrahedra": 1.848}, "electronic_permittivity_r2scan": 3.35, "share_of_exact_exchange": 0.298, "orbitals_of_the_edges_r2scan": {"valence": {"O 2p": 0.981, "Ga 4p": 0.008}, "conduction": {"O 2s": 0.308, "O 2p": 0.056, "Al 3s": 0.203, "Ga 4s": 0.427}}, "gap_eV": {"r²SCAN": 3.826, "HSE06": 4.954, "dielectric-dependent hybrid": 6.187, "that hybrid with spin–orbit coupling": 6.187}, "structure_before_relaxing_A": {"symbols": ["O", "O", "O", "O", "O", "O", "O", "O", "O", "O", "O", "O", "Al", "Al", "Al", "Al", "Ga", "Ga", "Ga", "Ga"], "cell": [[12.157, 0.0, 0.0], [0.0, 3.005, 0.0], [-1.366919, 0.0, 5.511499]], "positions": [[1.855544, 0.0, 0.606265], [7.934044, 1.5025, 0.606265], [5.678574, 0.0, 1.416455], [11.757074, 1.5025, 1.416455], [9.456495, 0.0, 2.408525], [3.377995, 1.5025, 2.408525], [1.333586, 0.0, 3.102974], [7.412086, 1.5025, 3.102974], [5.111507, 0.0, 4.095044], [-0.966993, 1.5025, 4.095044], [8.934537, 0.0, 4.905234], [2.856037, 1.5025, 4.905234], [7.594407, 0.0, 1.730611], [1.515907, 1.5025, 1.730611], [3.195674, 0.0, 3.780888], [9.274174, 1.5025, 3.780888], [10.782652, 0.0, 1.129857], [4.704152, 1.5025, 1.129857], [0.007429, 0.0, 4.381642], [6.085929, 1.5025, 4.381642]]}, "structure_after_relaxing_A": {"symbols": ["O", "O", "O", "O", "O", "O", "O", "O", "O", "O", "O", "O", "Al", "Al", "Al", "Al", "Ga", "Ga", "Ga", "Ga"], "cell": [[12.157, 0.0, 0.0], [0.0, 3.005, 0.0], [-1.425679, 0.0, 5.504237]], "positions": [[1.80412, -0.0, 0.63837], [7.88262, 1.5025, 0.63837], [5.729369, -0.0, 1.43974], [11.807869, 1.5025, 1.43974], [9.393944, -0.0, 2.40143], [3.315444, 1.5025, 2.40143], [1.337377, -0.0, 3.102807], [7.415877, 1.5025, 3.102807], [5.001952, -0.0, 4.064497], [-1.076548, 1.5025, 4.064497], [8.927201, -0.0, 4.865867], [2.848701, 1.5025, 4.865867], [7.574526, -0.0, 1.743274], [1.496026, 1.5025, 1.743274], [3.156795, -0.0, 3.760963], [9.235295, 1.5025, 3.760963], [10.784231, -0.0, 1.140639], [4.705731, 1.5025, 1.140639], [-0.05291, -0.0, 4.363598], [6.02559, 1.5025, 4.363598]]}}], "superlattice": {"thicknesses_A": {"β-AlGaO₃": 13.8, "β-Ga₂O₃": 14.2}, "atoms_held": [1, 4, 7, 10, 13, 16, 19, 21, 23, 25, 26, 28, 31, 34, 37, 39, 41, 44, 46, 48, 51, 53, 54, 56, 58, 60, 63, 66, 69, 72, 75, 78, 80, 82, 85, 88, 91, 93, 95, 98], "structure_before_relaxing_A": {"symbols": ["O", "O", "O", "O", "O", "O", "O", "O", "O", "O", "O", "O", "O", "O", "O", "O", "O", "O", "O", "O", "O", "O", "O", "O", "O", "O", "O", "O", "O", "O", "Al", "Al", "Al", "Al", "Al", "Al", "Al", "Al", "Al", "Al", "Ga", "Ga", "Ga", "Ga", "Ga", "Ga", "Ga", "Ga", "Ga", "Ga", "O", "O", "O", "O", "O", "O", "O", "O", "O", "O", "O", "O", "O", "O", "O", "O", "O", "O", "O", "O", "O", "O", "O", "O", "O", "O", "O", "O", "O", "O", "Ga", "Ga", "Ga", "Ga", "Ga", "Ga", "Ga", "Ga", "Ga", "Ga", "Ga", "Ga", "Ga", "Ga", "Ga", "Ga", "Ga", "Ga", "Ga", "Ga"], "cell": [[12.157, 0.0, 0.0], [0.0, 3.005, 0.0], [5.13758, 0.0, 27.947592]], "positions": [[1.80412, 0.0, 0.63837], [12.535441, 0.0, 6.142607], [11.109762, 0.0, 11.646844], [7.88262, 1.5025, 0.63837], [6.456941, 1.5025, 6.142607], [5.031262, 1.5025, 11.646844], [5.729369, 0.0, 1.43974], [4.30369, 0.0, 6.943977], [2.878011, 0.0, 12.448214], [11.807869, 1.5025, 1.43974], [10.38219, 1.5025, 6.943977], [8.956511, 1.5025, 12.448214], [9.393944, 0.0, 2.40143], [7.968265, 0.0, 7.905667], [6.542586, 0.0, 13.409904], [3.315444, 1.5025, 2.40143], [1.889765, 1.5025, 7.905667], [12.621086, 1.5025, 13.409904], [1.337377, 0.0, 3.102807], [12.068698, 0.0, 8.607044], [7.415877, 1.5025, 3.102807], [5.990198, 1.5025, 8.607044], [5.001952, 0.0, 4.064497], [3.576273, 0.0, 9.568734], [11.080452, 1.5025, 4.064497], [9.654773, 1.5025, 9.568734], [8.927201, 0.0, 4.865867], [7.501522, 0.0, 10.370104], [2.848701, 1.5025, 4.865867], [13.580022, 1.5025, 10.370104], [7.574526, 0.0, 1.743274], [6.148847, 0.0, 7.247511], [4.723168, 0.0, 12.751748], [1.496026, 1.5025, 1.743274], [12.227347, 1.5025, 7.247511], [10.801668, 1.5025, 12.751748], [3.156795, 0.0, 3.760963], [1.731116, 0.0, 9.2652], [9.235295, 1.5025, 3.760963], [7.809616, 1.5025, 9.2652], [10.784231, 0.0, 1.140639], [9.358552, 0.0, 6.644876], [7.932873, 0.0, 12.149113], [4.705731, 1.5025, 1.140639], [3.280052, 1.5025, 6.644876], [14.011373, 1.5025, 12.149113], [12.10409, 0.0, 4.363598], [10.678411, 0.0, 9.867835], [6.02559, 1.5025, 4.363598], [4.599911, 1.5025, 9.867835], [9.772442, 0.0, 17.223262], [8.390353, 0.0, 22.898062], [3.693942, 1.5025, 17.223262], [14.468853, 1.5025, 22.898062], [13.576468, 0.0, 18.040882], [12.194379, 0.0, 23.715682], [7.497968, 1.5025, 18.040882], [6.115879, 1.5025, 23.715682], [5.197169, 0.0, 19.082255], [15.97208, 0.0, 24.757055], [11.275669, 1.5025, 19.082255], [9.89358, 1.5025, 24.757055], [10.606347, 0.0, 14.113729], [9.224258, 0.0, 19.788529], [7.842169, 0.0, 25.463329], [4.527847, 1.5025, 14.113729], [15.302758, 1.5025, 19.788529], [13.920669, 1.5025, 25.463329], [14.384047, 0.0, 15.155102], [13.001958, 0.0, 20.829902], [11.619869, 0.0, 26.504702], [8.305547, 1.5025, 15.155102], [6.923458, 1.5025, 20.829902], [5.541369, 1.5025, 26.504702], [6.031073, 0.0, 15.972723], [4.648984, 0.0, 21.647523], [15.423895, 0.0, 27.322323], [12.109573, 1.5025, 15.972723], [10.727484, 1.5025, 21.647523], [9.345395, 1.5025, 27.322323], [15.471379, 0.0, 18.389009], [14.08929, 0.0, 24.063809], [9.392879, 1.5025, 18.389009], [8.01079, 1.5025, 24.063809], [12.489136, 0.0, 14.806975], [11.107047, 0.0, 20.481775], [9.724958, 0.0, 26.156575], [6.410636, 1.5025, 14.806975], [5.028547, 1.5025, 20.481775], [15.803458, 1.5025, 26.156575], [6.495008, 0.0, 17.745847], [5.112919, 0.0, 23.420647], [12.573508, 1.5025, 17.745847], [11.191419, 1.5025, 23.420647], [9.308507, 0.0, 15.450138], [7.926418, 0.0, 21.124938], [6.544329, 0.0, 26.799738], [3.230007, 1.5025, 15.450138], [14.004918, 1.5025, 21.124938], [12.622829, 1.5025, 26.799738]]}, "structure_after_relaxing_A": {"symbols": ["O", "O", "O", "O", "O", "O", "O", "O", "O", "O", "O", "O", "O", "O", "O", "O", "O", "O", "O", "O", "O", "O", "O", "O", "O", "O", "O", "O", "O", "O", "Al", "Al", "Al", "Al", "Al", "Al", "Al", "Al", "Al", "Al", "Ga", "Ga", "Ga", "Ga", "Ga", "Ga", "Ga", "Ga", "Ga", "Ga", "O", "O", "O", "O", "O", "O", "O", "O", "O", "O", "O", "O", "O", "O", "O", "O", "O", "O", "O", "O", "O", "O", "O", "O", "O", "O", "O", "O", "O", "O", "Ga", "Ga", "Ga", "Ga", "Ga", "Ga", "Ga", "Ga", "Ga", "Ga", "Ga", "Ga", "Ga", "Ga", "Ga", "Ga", "Ga", "Ga", "Ga", "Ga"], "cell": [[12.157, 0.0, 0.0], [0.0, 3.005, 0.0], [5.13758, 0.0, 27.947592]], "positions": [[1.809934, 0.0, 0.640157], [12.535441, 0.0, 6.142607], [11.100311, -0.0, 11.65047], [7.888434, 1.5025, 0.640157], [6.456941, 1.5025, 6.142607], [5.021811, 1.5025, 11.65047], [5.730253, -0.0, 1.426324], [4.30369, 0.0, 6.943977], [2.868378, 0.0, 12.460203], [11.808753, 1.5025, 1.426324], [10.38219, 1.5025, 6.943977], [8.946878, 1.5025, 12.460203], [9.394876, 0.0, 2.405099], [7.968265, 0.0, 7.905667], [6.544522, -0.0, 13.396838], [3.316376, 1.5025, 2.405099], [1.889765, 1.5025, 7.905667], [12.623022, 1.5025, 13.396838], [1.335575, -0.0, 3.100749], [12.068698, 0.0, 8.607044], [7.414075, 1.5025, 3.100749], [5.990198, 1.5025, 8.607044], [5.002863, -0.0, 4.060572], [3.576273, 0.0, 9.568734], [11.081363, 1.5025, 4.060572], [9.654773, 1.5025, 9.568734], [8.927201, 0.0, 4.865867], [7.501636, -0.0, 10.368377], [2.848701, 1.5025, 4.865867], [13.580136, 1.5025, 10.368377], [7.576576, -0.0, 1.739553], [6.148847, 0.0, 7.247511], [4.71171, 0.0, 12.75924], [1.498076, 1.5025, 1.739553], [12.227347, 1.5025, 7.247511], [10.79021, 1.5025, 12.75924], [3.156284, 0.0, 3.761044], [1.731116, 0.0, 9.2652], [9.234784, 1.5025, 3.761044], [7.809616, 1.5025, 9.2652], [10.782256, 0.0, 1.14341], [9.358552, 0.0, 6.644876], [7.936726, -0.0, 12.146305], [4.703756, 1.5025, 1.14341], [3.280052, 1.5025, 6.644876], [14.015226, 1.5025, 12.146305], [12.10409, 0.0, 4.363598], [10.678952, 0.0, 9.8699], [6.02559, 1.5025, 4.363598], [4.600452, 1.5025, 9.8699], [9.773342, 0.0, 17.221933], [8.390353, 0.0, 22.898062], [3.694842, 1.5025, 17.221933], [14.468853, 1.5025, 22.898062], [13.576468, 0.0, 18.040882], [12.195347, -0.0, 23.71206], [7.497968, 1.5025, 18.040882], [6.116847, 1.5025, 23.71206], [5.197169, 0.0, 19.082255], [15.970548, -0.0, 24.754941], [11.275669, 1.5025, 19.082255], [9.892048, 1.5025, 24.754941], [10.610191, -0.0, 14.102294], [9.224258, 0.0, 19.788529], [7.843712, 0.0, 25.467603], [4.531691, 1.5025, 14.102294], [15.302758, 1.5025, 19.788529], [13.922212, 1.5025, 25.467603], [14.378371, 0.0, 15.166], [13.001958, 0.0, 20.829902], [11.621171, -0.0, 26.488892], [8.299871, 1.5025, 15.166], [6.923458, 1.5025, 20.829902], [5.542671, 1.5025, 26.488892], [6.025278, 0.0, 15.976101], [4.648984, 0.0, 21.647523], [15.430814, 0.0, 27.325259], [12.103778, 1.5025, 15.976101], [10.727484, 1.5025, 21.647523], [9.352314, 1.5025, 27.325259], [15.471379, 0.0, 18.389009], [14.088428, 0.0, 24.064457], [9.392879, 1.5025, 18.389009], [8.009928, 1.5025, 24.064457], [12.483268, 0.0, 14.814385], [11.107047, 0.0, 20.481775], [9.72727, -0.0, 26.153449], [6.404768, 1.5025, 14.814385], [5.028547, 1.5025, 20.481775], [15.80577, 1.5025, 26.153449], [6.495755, 0.0, 17.748234], [5.112919, 0.0, 23.420647], [12.574255, 1.5025, 17.748234], [11.191419, 1.5025, 23.420647], [9.315261, 0.0, 15.446704], [7.926418, 0.0, 21.124938], [6.54188, 0.0, 26.802301], [3.236761, 1.5025, 15.446704], [14.004918, 1.5025, 21.124938], [12.62038, 1.5025, 26.802301]]}}, "run_times": ["r²SCAN relaxation of a strained layer in the DFT code, 2 runs (20 atoms): 41 to 56 s each on 16 vCPUs (Intel Xeon).", "r²SCAN bands and permittivity of a strained layer in the DFT code, 2 runs (20 atoms): 117 to 188 s each on 16 vCPUs (Intel Xeon).", "r²SCAN, HSE06, dielectric-dependent hybrid and spin–orbit levels of a strained layer in the DFT code, 2 runs (20 atoms): 42 to 88 s each on 16 vCPUs (AMD EPYC).", "r²SCAN relaxation of the superlattice (100 atoms): 100 s on 16 vCPUs (AMD EPYC)."]}